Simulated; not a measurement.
{"formula": "BiNb3O9", "space_group": "P2_1/m", "property": "Seebeck coefficient against doping and temperature", "of": {"carriers": "holes"}, "method": {"name": "Boltzmann equation at a constant relaxation time, on HSE06's bands with spin–orbit coupling, as our own script fitted them to its levels and r²SCAN's", "program": "The DFT code and BoltzTraP2 26.3.1", "known_error": "In our only tests with gaps over 1 eV in r²SCAN, on three oxides and TiCoSb, whose gaps reach 2.2 eV, it fell short of all 14 measured coefficients, typically by a third. Our checks add no k-points between the lines that a note describes, so a value can occasionally be off by several times what they show, above all where many bands cross near an edge, as in a supercell."}, "notes": ["Each mass is that of one parabolic band with as many holes and the same conductivity or Seebeck coefficient.", "The values without an axis are for grains of all orientations side by side. In so low a symmetry the axes are the conductivity's principal ones, which are found anew at each doping and temperature.", "While one sign of carrier conducts, the coefficient depends on how the relaxation time changes with energy, and not on its length. The second set of values has scattering in proportion to the density of states, which in doped crystals missed measurements by more, nearly always falling short, and sometimes had the wrong sign.", "The highest power factor is sought among the dopings of 10¹⁷ to 10²¹ per cm³ that give the coefficient the carriers' own sign, and leave the Fermi level within 0.5 eV of the gap.", "Doping only moves the Fermi level in the static crystal's bands, which is crude at 10²¹ per cm³. Phonon drag and polarons are left out, and whether the crystal can be so doped or so heated isn't calculated."], "values": {"net_doping_per_cm3": [1e+18, 1e+19, 1e+20, 1e+21], "seebeck_coefficient_microvolt_per_K": {"300 K": [647, 449, 254, 85], "600 K": [722, 523, 326, 136], "900 K": [758, 560, 361, 166]}, "seebeck_coefficient_with_scattering_by_density_of_states_microvolt_per_K": {"300 K": [598, 400, 207, 62], "600 K": [684, 486, 290, 111], "900 K": [728, 530, 332, 142]}, "seebeck_coefficient_by_axis_microvolt_per_K": {"best conducting": {"300 K": [651, 453, 260, 92], "600 K": [726, 527, 330, 136], "900 K": [755, 556, 358, 158]}, "second": {"300 K": [651, 453, 256, 81], "600 K": [724, 526, 328, 140], "900 K": [768, 569, 372, 180]}, "third": {"300 K": [626, 428, 234, 69], "600 K": [703, 505, 308, 122], "900 K": [746, 548, 350, 158]}}, "conductivity_over_relaxation_time_1e18_per_ohm_m_s": {"300 K": [0.014, 0.14, 1.4, 12], "600 K": [0.012, 0.12, 1.2, 11], "900 K": [0.01, 0.1, 1.0, 9.3]}, "conductivity_over_relaxation_time_by_axis_1e18_per_ohm_m_s": {"best conducting": {"300 K": [0.021, 0.21, 2.1, 19], "600 K": [0.019, 0.19, 1.9, 17], "900 K": [0.016, 0.16, 1.6, 14]}, "second": {"300 K": [0.014, 0.14, 1.4, 12], "600 K": [0.012, 0.12, 1.2, 11], "900 K": [0.011, 0.11, 1.1, 9.8]}, "third": {"300 K": [0.0078, 0.077, 0.74, 5.2], "600 K": [0.0056, 0.056, 0.54, 4.4], "900 K": [0.0044, 0.044, 0.43, 3.7]}}, "fermi_level_below_the_valence_band_top_eV": {"300 K": [-0.13, -0.07, -0.01, 0.1], "600 K": [-0.32, -0.2, -0.08, 0.07], "900 K": [-0.53, -0.35, -0.16, 0.04]}, "conductivity_mass_in_electron_masses": {"300 K": [2.0, 2.0, 2.0, 2.3], "600 K": [2.3, 2.3, 2.3, 2.6], "900 K": [2.7, 2.7, 2.7, 3.0]}, "seebeck_mass_in_electron_masses": {"300 K": [3.3, 3.3, 3.3, 3.0], "600 K": [2.9, 2.9, 2.9, 2.7], "900 K": [2.6, 2.6, 2.6, 2.4]}, "highest_power_factor_over_relaxation_time_1e10_W_per_m_K2_s": {"300 K": 12, "600 K": 21, "900 K": 26}, "doping_at_that_power_factor_per_cm3": {"300 K": 4e+20, "600 K": 6e+20, "900 K": 8e+20}, "seebeck_coefficient_at_that_power_factor_microvolt_per_K": {"300 K": 155, "600 K": 175, "900 K": 185}, "gap_of_these_bands_eV": 3.37}, "structure": {"cell": {"a": 5.379, "b": 7.533, "c": 8.259, "beta": 92.17}, "sites": [["Bi", "2e", 0.0384, 0.25, 0.4396], ["Nb", "2a", 0, 0, 0], ["Nb", "4f", 0.4756, 0.0073, 0.701], ["O", "2e", 0.0887, 0.25, 0.9833], ["O", "2e", 0.3471, 0.25, 0.6593], ["O", "2e", 0.4348, 0.25, 0.3108], ["O", "4f", 0.1556, 0.5569, 0.7885], ["O", "4f", 0.2651, 0.5386, 0.4662], ["O", "4f", 0.3201, 0.552, 0.1214]], "relaxed_in": "r²SCAN", "starting_structure": "a calculated one from the Alexandria database"}, "ground_state": {"method": "r²SCAN", "program": "dft", "energy_above_hull_meV_per_atom": 13, "magnetic_order": "none"}, "notes_on_the_results": {"notes": ["The bands are r²SCAN's, corrected by a fit to HSE06's own levels at 36 k-points. Near the edges the fit misses a point that is left out of it by about 3 meV, on average.", "The bands have a gap of 3.37 eV, against a gap of 2.59 eV in r²SCAN with spin–orbit coupling.", "Within 0.3 eV of their top, the valence bands have maxima at the zone-boundary point k = (0.5, 0, 0) (one valley), at the zone-boundary point k = (0, 0, 0.5) (one valley, 0.01 eV lower) and at a point near k = (0.22, 0.06, 0.13) (2 valleys, 0.25 eV lower). Here k is in the reciprocal axes of the conventional cell. Valleys with a barrier of under 15 meV between them count as one. Where two bands cross, the interpolation can make the crossing look like a valley.", "The sums count the calculated bands' states within 1.2 eV of the band edges, with BoltzTraP2's limit on the Fermi function's argument (fd._FD_XMAX) set to 60. For the second set, our script finds the mean squared velocity at each energy in bins of 0.005 meV, on up to eight randomly shifted k-meshes.", "BoltzTraP2 interpolated the bands from 1,748 k-points that symmetry leaves distinct, and misses further points near the edges by about 1 meV. The crystal's lattice planes lie up to 8.3 Å apart, so each k-point near a band edge was put on a line of 16 across the zone, at right angles to those planes. As a check, the sums were repeated with lines of half as many, and with a Fourier series that is smoother from one line to the next, each time with other random shifts. That changes the given tables of Seebeck coefficients and conductivities by 1% or less, with a coefficient's size taken as at least 86 μV/K and at most 500.", "The remaining notes are on the crystal's structure and ground state.", "Without spin–orbit coupling, a wide gap in r²SCAN of an oxide of Bi is typically within about 10% of the measured edge of absorption."]}, "run_times": {"this_property": ["r²SCAN+SOC single point with band energies, 8 runs (26 atoms, 24 k-points): from 17 s (bands at 6 k-points) to 57 s (bands at 56 k-points) on 16 vCPUs (AMD EPYC), summing to 5.4 min.", "Gaussian-process model of a hybrid's correction to the bands, 3 runs: 2 to 3 s each on 4 vCPUs (AMD EPYC), summing to 7 s.", "HSE06+SOC single point with band energies, 4 runs (26 atoms, 12 k-points, light settings): from 68 s (bands at 6 k-points) to 90 s (bands at 9 k-points) on 32 vCPUs (AMD EPYC), summing to 5.3 min.", "r²SCAN+SOC single point with band energies, 21 runs (26 atoms, 24 k-points): from 38 s (bands at 69 k-points) to 6.4 min (bands at 68 k-points) on 16 vCPUs (Intel Xeon), summing to 52 min.", "BoltzTraP2, band interpolation and Boltzmann transport, 3 runs (26 atoms, 17 bands): from 16 s (881 irreducible k-points) to 30 s (1,748 irreducible k-points) on 4 vCPUs (AMD EPYC), summing to 68 s.", "BoltzTraP2, band interpolation and search for valleys (26 atoms, 17 bands, 311 irreducible k-points): 3 s on 4 vCPUs (AMD EPYC).", "Together these used 18 vCPU-hours."]}}